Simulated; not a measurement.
{"film": "amorphous In–Ga–Zn oxide (In:Ga:Zn = 3:1:1)", "defect": "one added H", "method": "Plane-wave PAW DFT in VASP 6.6.1, with the potentials In_d, Ga_d_GW, Zn, O and H, at 450 eV, in a periodic amorphous cell of about 72 metal atoms, made self-consistent at the one k-point (¼, ¼, ¼). Each run begins with a rough one in PBEsol, which in a charged cell gives a BRMIX warning, as it starts from neutral atoms. Every run is a single point at a structure that r²SCAN relaxed in our DFT code, in a cell that a learned potential had quenched. A defect's structure is a minimum from a search about one site. It needn't be the lowest there, nor its charge the stable one. The cell has one defect for about 100 O, and a uniform background cancels any charge. Its O are matched to the perfect film's by the least movement, which also names any vacant site, and a distance from the defect is from the nearest of that site and its H. r²SCAN and LAK are meta-GGAs, and HSE06 is a screened hybrid. A shift is a core electron's binding energy, as XPS sees it, less its element's mean in the perfect cell. An initial-state shift has no hole, and is that of the depth of r²SCAN's 1s level, for the metals too. A shift with the hole comes from the cost in total energy of taking an electron from one atom's O 1s, In 3d, Ga 2p or Zn 2p shell and out of the cell, while the valence electrons relax, without spin, and the atoms and the other core electrons are held. That cost less the 1s level's depth is set against its mean over eight O, or two atoms of that metal, drawn at random from the perfect cell, and the difference is added to the initial-state shift. A defect's cell is aligned with the perfect one on the levels of the half of the atoms that lie furthest from the defect. The atoms described are any hydroxyl's O, the nearest metal to any H on metal and, where electrons are trapped, the nearby metal or pair of metals whose spheres gain most s electrons in r²SCAN. Beside an H, those must also match the metals that hold the electrons in our DFT code. If that leaves no O or no metal, the most changed one is added, which is that within 4 Å whose 1s level the defect moves most, up or down. In, Ga and Zn count as bonded to O within 2.65, 2.35 and 2.5 Å, and to H within 2.45, 2.2 and 2.25, and H to O within 1.3.", "film's_making": "The film is modelled by 8 cubic, periodic and stoichiometric cells of 168 atoms, with no surface and no hydrogen of their own. A learned potential cooled each from a melt, at 10 K/ps from 1,900 to 700 K, at no pressure. r²SCAN relaxed the cells to zero pressure, though a cube keeps a shear stress of about 1 GPa, and aged them: it put a vacancy (neutral, and +2) or a proton at each O, or a hydride beside each metal atom, relaxed, undid that and relaxed again, and kept any form that was over 0.04 eV lower with no O–O or metal–metal bond. A wider search can still find lower ones. A sputtered or ALD film isn't made so, and its structure may differ.", "known_errors": "An initial-state shift can have the wrong sign beside a defect: in our first 450 or so defects, r²SCAN's hole added 0.4 to 1.0 eV at a hydroxyl, and took 0.3 to 1.0 eV from a metal with trapped electrons, 0.2 ± 0.1 from a hydride's metal and 0.1 ± 0.2 from an O beside a vacancy. Beside a charged defect that was alone, with no free carriers, the shifts would be roughly 0.2 eV higher for each positive charge and lower for each negative one, which can be 100% of them, and that isn't added. The few drawn atoms leave the zero of the shifts with a hole unsure by about 0.04 eV, or 8% of a shift of 0.5 eV. In five defects' cells, a cutoff of 600 eV or four k-points moved r²SCAN's shifts by at most 0.01 eV, or 2% of their mean size. Between gases, such shifts were within about 5% of those of PySCF with all electrons, though each metal had only two or three gases. No larger cell was tried, and no second code has repeated a film.", "lab_check": "Against hydroxyls' measured O 1s shifts in eight crystalline hydroxides and oxyhydroxides, r²SCAN's were 14% (0.16 eV) off on average, mostly too small, which passes our bar of 25%. LAK's and HSE06's were 12% off. In amorphous InGaZnO₄, ZnGa₂O₄ and ZnAl₂O₄, seven separations of O 1s from a metal's line, less the same in that metal's own oxide, were 92% (0.23 eV) off in r²SCAN, which misses that bar, though the sources themselves scatter by 0.1 to 0.3 eV. The shifts of metal–metal bonds in GaSe and InSe had the right sign and were 33% too small, but are too few for a test. No shift at a vacancy or a hydride was checked.", "series": "XPS shifts: added H atoms in amorphous In–Ga–Zn oxide (In:Ga:Zn = 3:1:1)", "cell": {"name": "cell 7, site 115", "atoms_with_no_defect": "In42 Ga14 Zn14 O98", "side_Å": 12.91, "film's_density_g/cm³": 6.27}, "charge": "−1", "hydrogen_is": "H on metal", "atoms_within_4_Å_of_the_defect_or_described_below,_by_their_numbers_in_this_cell,_xyz_in_Å": "H 168: 0.00 0.00 0.00; Zn 64: 0.42 0.71 1.34; In 21: 0.56 0.82 -1.71; O 132: -1.58 1.11 -1.45; O 77: 2.47 0.70 -0.56; O 158: 0.23 -1.20 -2.39; In 40: -0.45 -2.48 -0.99; O 76: -0.93 0.07 2.61; O 152: -0.85 -2.45 1.06; O 115: 1.73 -0.87 2.08; O 153: 1.66 -2.44 -0.05; Ga 47: 0.85 -2.40 1.68; O 108: -0.87 2.58 1.61; O 96: -3.12 0.13 1.03; In 39: 3.18 -1.02 0.48; O 130: 1.84 1.82 2.19; O 97: 0.29 3.03 -1.63; O 82: -2.40 -1.96 -1.54; Ga 46: -2.32 1.46 2.12; In 19: -3.32 0.04 -1.23; In 9: -2.41 -1.59 2.15; Ga 45: -1.55 2.91 -1.61; O 127: 2.03 0.44 -3.18; In 25: 3.14 2.39 0.51", "about_this_form": ["A wider search in r²SCAN has since found a lower form at this site and charge.", "This form came from a search for H on metal, which usually isn't the lowest at this charge: in r²SCAN a hydroxyl beside a metal–metal bond is often lower."], "atoms": [{"line": "O 1s of atom 77", "is": "the most changed O within 4 Å", "neighbours_(and_how_many_O_each_metal_has)": "In at 2.11 Å (5 O), In at 2.13 Å (6 O), In at 2.24 Å (5 O), In at 2.45 Å (7 O)", "from_the_defect_Å": 2.63, "in_the_perfect_film": "Zn at 1.96 Å (5 O), In at 2.18 Å (5 O), In at 2.19 Å (5 O), In at 2.24 Å (6 O)", "moved_from_there_Å": 0.9, "initial-state_shift_in_r²SCAN_eV": -0.2, "of_which_the_change_from_the_perfect_film_eV": -0.61, "shift_with_the_hole_eV": {"r²SCAN": -0.4, "LAK": -0.42, "HSE06": -0.4}}, {"line": "Zn 2p of atom 64", "is": "the nearest metal to an H on metal", "neighbours": "O at 1.96, 2.00, 2.18 and 2.29 Å; H at 1.57 Å; nearest metal Ga at 2.94 Å", "from_the_defect_Å": 1.57, "in_the_perfect_film": "O at 1.92, 1.96, 2.06, 2.23 and 2.23 Å; nearest metal Ga at 2.92 Å", "moved_from_there_Å": 0.12, "initial-state_shift_in_r²SCAN_eV": 0.39, "of_which_the_change_from_the_perfect_film_eV": 0.1, "shift_with_the_hole_eV": {"r²SCAN": 0.07, "LAK": 0.03, "HSE06": 0.04}}], "other_atoms_within_4_Å": {"columns": "the atom (and its neighbours), its distance from the defect in Å, its initial-state shift in r²SCAN, and the change in that from the perfect film, in eV", "rows": ["In 21 (5 O and 1 H, was 5 O) 1.98 -0.19 -0.12", "O 132 (In2Ga) 2.42 -0.68 -0.57", "O 158 (In2Ga) 2.68 -0.53 -0.20", "In 40 (5 O) 2.71 -0.17 -0.06", "O 76 (InGa2Zn) 2.77 0.02 -0.19", "O 152 (In2Ga) 2.80 0.06 -0.02", "O 115 (In2GaZn) 2.84 0.04 0.10", "O 153 (In2GaZn) 2.95 0.22 -0.07", "Ga 47 (4 O) 3.05 0.21 0.03", "O 108 (In2GaZn) 3.17 -0.14 -0.06", "O 96 (In2Ga) 3.29 -0.13 -0.06", "In 39 (6 O) 3.37 -0.05 -0.39", "O 130 (In3Zn) 3.39 0.64 0.11", "O 97 (InGaZn) 3.45 -0.20 -0.03", "O 82 (In3Zn) 3.46 -0.09 -0.16", "Ga 46 (5 O) 3.46 0.00 0.02", "In 19 (6 O) 3.55 -0.48 -0.13", "In 9 (6 O) 3.60 0.43 -0.02", "Ga 45 (4 O) 3.67 -0.33 -0.18", "O 127 (In3Ga) 3.80 -0.66 -0.47", "In 25 (5 O) 3.98 0.24 -0.08"]}, "initial-state_shifts_in_r²SCAN_of_the_cell's_98_O": {"mean_change_from_the_perfect_film_of_the_13_within_4_Å_eV": -0.17, "greatest_eV": {"here": 0.72, "at_the_same_sites_in_the_perfect_film": 0.7}, "number_over_+0.8_eV": {"here": 0, "at_the_same_sites_in_the_perfect_film": 0}}, "rough_addition_to_the_shifts_beside_the_defect_if_it_were_alone,_with_no_background_or_free_carriers,_as_a_point_charge_in_the_film's_calculated_static_permittivity_eV": -0.19, "mean_seconds_for_one_hole_on_16_vCPUs,_with_the_last_two_starting_from_r²SCAN's_orbitals": {"the start in PBEsol": 236, "r²SCAN": 393, "LAK": 624, "HSE06": 3027}, "run_times": ["r²SCAN ground state, with core levels and field gradients, in VASP, 2 runs (168 to 169 atoms): 625 to 778 s each on 16 vCPUs (Intel Xeon).", "single points with a core hole in r²SCAN, then LAK, then HSE06, in VASP, 2 runs (169 atoms): 4,039 to 4,525 s each on 16 vCPUs (AMD EPYC, Intel Xeon).", "LAK ground state, with core levels and field gradients, in VASP (169 atoms): 918 s on 16 vCPUs (AMD EPYC).", "HSE06 ground state, with core levels and field gradients, in VASP (169 atoms): 2,903 s on 16 vCPUs (AMD EPYC)."]}